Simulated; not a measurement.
{"formula": "C16H12N2OS", "space_group": "P-1", "property": "refractive index and optical absorption", "method": {"name": "r²SCAN+rVV10 by independent particles, moved to HSE06's gap, without excitons, local fields, phonons or spin–orbit coupling", "program": "dft", "known_error": "In our tests on three crystals of molecules or rare-gas atoms the refractive index was 6 to 9% too high, partly because their relaxed cells are denser than the measured ones."}, "notes": ["Local fields, which are strong in a molecule or a molecular ion, would lower the index most along its bonds, and can halve the birefringence, though they hardly changed a carbonate's.", "The onsets rest on HSE06's gap, which is too narrow in such crystals, and leave out excitons, which lower a real edge and so take back much of that error, or reverse it. In our two tests, that gap lay 0.3 and 0.4 eV above the measured edge of absorption.", "Coordinates of k are in the reciprocal axes of the conventional cell.", "The remaining notes are on the crystal's structure and ground state.", "In a crystal of molecules, the gap in r²SCAN+rVV10 was typically 35 to 45% narrower than by G₀W₀ in our tests."], "structure": {"cell": {"a": 7.021, "b": 9.158, "c": 10.39, "alpha": 76.19, "beta": 80.57, "gamma": 88.24}, "sites": [["C", "2i", -0.0063, 0.1036, 0.3387], ["C", "2i", 0.0534, 0.3958, 0.1835], ["C", "2i", 0.0941, 0.2897, 0.6536], ["C", "2i", 0.1291, 0.6498, 0.7456], ["C", "2i", 0.1589, 0.7964, 0.6684], ["C", "2i", 0.1775, 0.3419, 0.5201], ["C", "2i", 0.1777, 0.1515, 0.2706], ["C", "2i", 0.2087, 0.2976, 0.192], ["C", "2i", 0.2138, 0.243, 0.7492], ["C", "2i", 0.2378, 0.8556, -0.0026], ["C", "2i", 0.2437, 0.953, 0.0824], ["C", "2i", 0.3357, 0.7227, 0.0139], ["C", "2i", 0.3777, 0.3462, 0.4878], ["C", "2i", 0.3552, 0.9159, 0.1826], ["C", "2i", 0.4117, 0.2533, 0.7054], ["C", "2i", 0.4522, 0.6802, 0.1166], ["H", "2i", 0.0282, 1.0108, 0.602], ["H", "2i", 0.0617, 0.7141, 0.3176], ["H", "2i", 0.0763, 0.5096, 0.1223], ["H", "2i", 0.0893, 0.3793, 0.4424], ["H", "2i", 0.1546, 0.8868, 0.9156], ["H", "2i", 0.1645, 0.0569, 0.0706], ["H", "2i", 0.1568, 0.2032, 0.8548], ["H", "2i", 0.2471, 0.5708, 0.7519], ["H", "2i", 0.3, 0.8325, 0.612], ["H", "2i", 0.3312, 0.6452, 0.9505], ["H", "2i", 0.3514, 0.3357, 0.14], ["H", "2i", 0.4471, 0.3882, 0.3844], ["O", "2i", 0.456, 0.4374, 0.8585], ["N", "2i", 0.4608, 0.7865, 0.196], ["N", "2i", 0.4948, 0.3038, 0.5792], ["S", "2i", 0.3735, 0.0263, 0.297]], "relaxed_in": "r²SCAN+rVV10", "starting_structure": "a measured one from the Crystallography Open Database"}, "values": {"refractive_index_at_long_wavelengths": 1.86, "electronic_permittivity": 3.44, "refractive_index_at_589_nm": 1.92, "refractive_index_at_589_nm_by_polarisation": {"at 48° from a": 1.8, "at 17° from c": 1.91, "at 42° from b": 2.05}, "birefringence_at_long_wavelengths": 0.217, "birefringence_at_589_nm": 0.252, "abbe_number": 16, "onset_of_direct_absorption_at_1_per_μm_eV": 3.64, "onset_above_band_gap_eV": 0.03, "onset_of_direct_absorption_at_10_per_μm_eV": 3.71, "direct_absorption_at_589_nm_per_μm": 0, "efficiency_of_an_ideal_solar_cell_0.5_μm_thick_by_direct_absorption_percent": 0.7}, "ground_state": {"method": "r²SCAN+rVV10", "program": "dft", "energy_above_hull_meV_per_atom": 235, "magnetic_order": "none"}, "notes_on_the_results": {"notes": ["Every transition is moved up by 0.73 eV, which makes the least direct gap 3.64 eV, as in HSE06. The band gap in HSE06 is 3.62 eV, and without phonons nothing is absorbed between the two.", "The transition across r²SCAN+rVV10's least direct gap, at a point near k = (−0.47, 0.53, 0.12), is weak: its Kane energy 2|p|²/m is 0.19 eV, as a mean over polarisations. The first transition at that point whose mean Kane energy is 1 eV or more lies 1.61 eV higher. But absorption is strong just above that gap, so the transition across the least direct gap doesn't describe the edge.", "Some polarisation reaches 1 per μm at 3.64 eV, and at 3.95 eV all of them do, a spread of 0.31 eV. The first polarisation lies at 27° from b and the last at 36° from a, 89° apart.", "Up to 11 eV, the mean ε₂, smoothed by 0.1 eV, has peaks of 3.3 at 3.9 eV, 4.6 at 5.5 eV, 5.1 at 6.4 eV and 1.3 at 7.9 eV.", "The remaining notes are on the crystal's structure and ground state.", "Its volume ends 5% smaller than in the measured structure from which it began. The calculation leaves out thermal and zero-point expansion."]}, "run_times": {"this_property": ["HSE06 single point with band energies (64 atoms, 18 k-points, bands at 7 k-points): 27 s on 32 vCPUs (AMD EPYC).", "r²SCAN+rVV10 single point with independent-particle optics (64 atoms, 36 k-points, 253 bands, k·p interpolation between the k-points): 55 s on 16 vCPUs (AMD EPYC).", "r²SCAN+rVV10 single point with independent-particle optics (64 atoms, 36 k-points, 1 k-point for the optics, 90 empty bands): 36 s on 16 vCPUs (AMD EPYC).", "Together these used 39 vCPU-minutes."]}}